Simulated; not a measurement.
{"formula": "Mg2PtZn", "space_group": "Pmmn", "property": "Bader charges", "method": {"name": "r²SCAN, with Bader's analysis of the density", "program": "our DFT code", "known_error": "In our tests on over 100 crystals, our DFT code's and VASP's mean charges of an element differed by 0.01 e in the median, and by about 0.3 e at most, in perchlorates, where our DFT code's match a calculation with all the electrons."}, "notes": ["A Bader charge is not an oxidation state: in a salt it's usually smaller, and in an alloy it also counts how the atoms share the space.", "Our own script averages the atoms' charges, and gives any maximum of the density on a bond between two like atoms of a non-metal or metalloid to those atoms.", "Electrons between the atoms, as in an electride, count as an atom's unless the density has a maximum there.", "The values leave out spin–orbit coupling."], "values": {"mean_charges_e": {"Mg": 1.58, "Pt": -2.66, "Zn": -0.49}, "mean_basin_volumes_Å3": {"Mg": 5.7, "Pt": 33.8, "Zn": 19.3}}, "structure": {"origin_choice": 2, "cell": {"a": 4.565, "b": 5.841, "c": 4.847}, "sites": [["Mg", "4e", 0.25, 0.0018, 0.1897], ["Pt", "2a", 0.25, 0.25, 0.6875], ["Zn", "2b", 0.25, 0.75, 0.6543]], "relaxed_in": "r²SCAN", "starting_structure": "a calculated one from the Alexandria database"}, "ground_state": {"method": "r²SCAN", "program": "our DFT code", "energy_above_hull_meV_per_atom": 57, "magnetic_order": "none"}, "notes_on_the_results": {"notes": ["The remaining notes are on the crystal's structure and ground state.", "The crystal lies 57 meV per atom above another structure of this formula, one built by analogy with a form of Mg₂RhZn, in space group Cmcm."]}, "run_times": {"this_property": ["Our DFT code, r²SCAN single point with Bader charges (8 atoms, 672 k-points): 65 s on 4 vCPUs (Intel Xeon)."]}}